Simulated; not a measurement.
{"material": "amorphous Sb₃₃Ge₅Te₆₂", "nominal_atomic_percent": {"Ge": 5.0, "Sb": 33.0, "Te": 62.0}, "how_its_cells_were_made": "A learned potential (a NEP) cooled 6 melts of about 100 atoms (starting temperature 1200 K) at 2.1 K/ps, under 0.3 GPa, and another, PET-MAD, annealed them. VASP, in r²SCAN+rVV10 without spin, then relaxed each glass's atoms and volume at 0 K. The melts were cooled under a load, which was chosen to bring six trial glasses near their measured densities. So fast a quench leaves more disorder than a real glass has, and the composition may really crystallise or unmix.", "cell": "Number 4 of 6. One cell's values scatter about the glass's.", "atoms_in_the_cell": {"Ge": 5, "Sb": 34, "Te": 63}, "structure": {"method": "A learned potential's quench, last relaxed in r²SCAN+rVV10 by our DFT code.", "cubic_cell_side_angstrom": 15.369, "positions_angstrom": {"Ge": [[2.72, 13.02, 7.77], [4.91, 10.46, 13.72], [6.66, 7.49, 6.34], [6.36, 3.13, 12.45], [13.91, 4.25, 4.22]], "Sb": [[5.0, 14.16, 4.74], [10.5, 7.89, 8.57], [3.81, 14.77, 11.8], [9.71, 9.92, 11.52], [11.26, 2.47, 1.15], [6.74, 3.65, 8.32], [7.89, 0.63, 1.67], [4.25, 13.85, 0.75], [9.62, 7.51, 4.34], [5.7, 6.42, 13.55], [5.83, 11.24, 9.97], [7.45, 11.69, 2.36], [13.87, 5.36, 15.16], [12.96, 9.7, 14.7], [0.52, 11.92, 0.45], [9.96, 2.94, 11.68], [11.61, 11.64, 6.62], [13.57, 1.9, 7.56], [13.61, 7.55, 11.47], [3.82, 1.76, 6.97], [3.12, 6.72, 7.03], [7.97, 15.18, 9.94], [15.31, 9.8, 7.88], [14.11, 5.88, 7.74], [0.41, 15.0, 13.86], [13.61, 0.14, 10.08], [2.75, 2.71, 14.52], [1.73, 7.94, 13.88], [0.48, 1.86, 1.64], [13.93, 13.13, 3.2], [11.28, 14.3, 12.65], [0.16, 0.41, 5.9], [6.17, 8.32, 1.81], [13.41, 8.02, 3.42]], "Te": [[4.53, 4.01, 1.26], [11.23, 13.98, 9.8], [0.05, 3.62, 8.78], [12.27, 8.45, 6.42], [14.78, 7.94, 0.83], [0.36, 6.47, 5.02], [10.5, 15.18, 0.65], [14.17, 13.44, 12.13], [13.22, 13.1, 0.42], [4.87, 0.72, 14.17], [5.26, 8.03, 8.44], [6.92, 13.07, 15.34], [11.85, 5.72, 9.8], [11.05, 9.49, 2.24], [3.85, 6.8, 0.91], [10.17, 11.82, 13.55], [1.44, 1.42, 11.97], [2.63, 12.71, 13.28], [11.12, 11.88, 3.76], [8.57, 11.23, 9.24], [7.25, 5.48, 11.29], [4.65, 0.65, 2.63], [1.24, 14.12, 2.11], [7.98, 14.08, 3.85], [9.2, 2.68, 3.12], [9.5, 2.07, 8.57], [8.64, 0.6, 12.62], [12.7, 2.23, 11.77], [3.85, 4.31, 12.47], [11.49, 14.53, 5.98], [6.31, 2.51, 5.71], [13.69, 1.61, 3.48], [8.97, 0.35, 6.38], [12.11, 10.0, 10.08], [1.54, 15.25, 8.54], [7.88, 9.58, 5.32], [7.88, 6.21, 2.46], [6.45, 13.27, 11.84], [15.31, 10.66, 2.95], [8.72, 5.87, 6.69], [0.64, 7.31, 9.45], [3.9, 8.37, 12.04], [5.38, 13.05, 7.86], [1.95, 11.14, 9.4], [1.88, 2.47, 5.01], [10.05, 4.09, 14.26], [15.23, 9.88, 12.79], [3.17, 9.87, 0.4], [12.06, 3.81, 6.15], [7.03, 3.94, 15.17], [5.64, 1.45, 9.84], [1.61, 9.05, 5.68], [2.17, 12.96, 5.25], [14.32, 12.36, 6.45], [7.2, 8.94, 14.61], [0.02, 5.54, 12.73], [4.87, 6.43, 4.78], [11.57, 7.49, 13.62], [4.74, 11.77, 3.27], [0.7, 4.74, 1.49], [14.05, 1.85, 14.82], [12.02, 5.55, 2.78], [3.8, 4.14, 8.54]]}}, "density": {"method": "The volume that VASP's r²SCAN+rVV10 gave after the learned potential's quench.", "known_error": "It was about 4% under the measured density in 32 chalcogenide glasses and films.", "g_per_cm3": 5.74}, "thermal_conductivity": {"method": "Calculated by the harmonic theory of Allen and Feldman, in r²SCAN+rVV10 without spin, by our plane-wave PAW DFT code. That relaxed the cell's atoms again at its volume, to 0.003 eV/Å, and found its force constants by perturbation theory, at 300 eV and Γ. They were interpolated to 4×4×4 wavevectors, with the long-ranged forces of the Born charges. A mode's diffusivity sums its couplings to the others by the heat flux, and we gave that sum's delta function a Gaussian's standard deviation of 0.26 meV, which is four spacings of the lower half of the modes. The modes have Bose–Einstein statistics, and the structure is frozen at every temperature. Anharmonicity, the long free paths of sound waves, any electrons' heat and a film's interfaces are left out.", "known_error": "It usually reads low, and it failed its check on changes. For about 35 chalcogenide glasses and films at room temperature, it gave a median of about 0.75 of the measured value, and 0.6 to 1.15 for eight in ten. Most bulk selenides read about 0.7, as did Ge₂Sb₂Te₅, the best-measured film, while one laboratory's films and two Te-rich glasses mostly read high. It followed the changes among bulk Ge–Ga–Se glasses, but among like tellurides it did worse than assuming none. Other temperatures are unchecked, and many such glasses soften or crystallise below 600 K.", "cautions": ["Some of these results are doubtful; see the notes after them."], "at_300_k_w_per_m_k": 0.158, "along_x_y_and_z_at_300_k_w_per_m_k": [0.162, 0.15, 0.163], "by_temperature_w_per_m_k": {"100 K": 0.147, "150 K": 0.154, "200 K": 0.157, "250 K": 0.158, "300 K": 0.158, "400 K": 0.159, "500 K": 0.159, "600 K": 0.16}, "notes_on_the_results": {"cautions": ["In this cell, some interpolated modes away from Γ are imaginary, and are left out."]}}, "dielectric_response": {"method": "Perturbation theory in r²SCAN+rVV10 by our DFT code, on one shifted k-point, with the ions' part from the harmonic modes at Γ. One soft mode can dominate that part in a cell.", "known_error": "These weren't checked against measurements, and defect levels in a quenched cell's gap can inflate them. In 99 chalcogenide cells the electronic constant was a median 6% above that of a method in VASP, and the static one 9%. In this cell, the program warned that the k-points may be too few for this response.", "electronic_dielectric_constant": 20.3, "static_dielectric_constant": 52.8, "mean_born_charges_e": {"Ge": 2.46, "Sb": 3.68, "Te": -2.18}}, "notes_on_the_results": {"remarks": ["6 of the 6 melts showed Bragg peaks at first, and ended amorphous only when cooled again, faster."]}, "run_times": ["r²SCAN+rVV10 relaxation, perturbation theory with a field and Allen–Feldman sums in our DFT code (102 atoms): 3,589 s on 16 vCPUs (AMD EPYC)."]}